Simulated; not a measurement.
{"formula": "YSeS", "space_group": "Immm", "property": "band gap under pressure", "method": {"name": "r²SCAN, from cells of slightly less and more volume with the shape and atoms relaxed, at 0 K", "program": "dft", "known_error": "In our tests of r²SCAN on nine mostly stiff crystals without moments, the gap's dE/d ln V was on average 1.0 eV from the measured one and its dE/dP 7 meV per GPa, though a soft crystal's error per GPa can be many times that."}, "caution": "Some of these results are doubtful; see the notes after them.", "structure": {"cell": {"a": 4.036, "b": 5.431, "c": 13.13}, "sites": [["Y", "4i", 0, 0, 0.3449], ["Se", "4g", 0, 0.2801, 0], ["S", "4j", 0.5, 0, 0.2116]], "relaxed_in": "r²SCAN", "starting_structure": "a calculated one from the Alexandria database"}, "values": {"gap_slope_with_pressure_meV_per_GPa": -67.0, "gap_slope_with_log_volume_eV": 3.85, "least_direct_gap_slope_with_log_volume_eV": null, "hydrostatic_bulk_modulus_GPa": 57.5}, "ground_state": {"method": "r²SCAN", "program": "dft", "energy_above_hull_meV_per_atom": 16, "band_gap_eV": 0.71, "magnetic_order": "none"}, "notes_on_the_results": {"notes": ["With 2% less and more volume (steps of 0.02 in ln V), and the shape and atoms relaxed, the pressure changes by +1.20 and −1.10 GPa, which is a bulk modulus of 57.5 GPa. Each 1% of volume changes a by 0.32%, b by 0.32% and c by 0.36%.", "The r²SCAN gap changes by −79 meV when squeezed and by +75 meV when stretched, so dE/d ln V is 3.85 eV and dE/dP is −67.0 meV per GPa.", "The least direct gap changes by −106 meV when squeezed and by +77 meV when stretched. Those make no single slope. The squeezed side alone gives a dE/d ln V of 5.28 eV and the stretched side 3.86, and neither counts as a result.", "A small strain leads to a lower energy, so the structure may be unstable, and these results are for it with its symmetry kept.", "The remaining notes are on the crystal's structure and ground state.", "An estimate puts this formula's other structure higher. It rests on a stored DFT result in the DFT code's r²SCAN+rVV10, shifted by a fit to the scale of the DFT code's r²SCAN. Only the shift depends on a structure that a learned potential relaxed.", "At its size, the gap in r²SCAN is typically 20 to 40% too narrow, by our tests, and can be under half the real one."]}, "run_times": {"this_property": ["r²SCAN relaxation in a fixed cell, 6 runs (6 atoms, 243 k-points): from 11 s (1 step) to 25 s (5 steps) on 4 vCPUs (AMD EPYC), summing to 1.9 min.", "r²SCAN single point with band energies, 3 runs (6 atoms, 200 k-points, bands at 46 k-points): 9 to 10 s each on 4 vCPUs (AMD EPYC), summing to 28 s.", "Together these used 9.5 vCPU-minutes."]}}